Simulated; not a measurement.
{"formula": "CuSc2SbO6", "space_group": "R3", "property": "band gap", "method": {"name": "HSE06, without phonons or spin–orbit coupling, but for the values that name the coupling", "program": "dft", "known_error": "In our tests on 80 compounds of Cu or Ag, HSE06 missed the measured gap by 0.35 eV on average, and was usually too narrow."}, "notes": ["The change that spin–orbit coupling makes to the gap is from HSE06 made self-consistent with it.", "Coordinates of k are in the reciprocal axes of the conventional cell.", "The remaining notes are on the crystal's structure and ground state.", "r²SCAN binds monovalent Cu in oxides too weakly against divalent Cu and the metal, by about 0.1 eV for each Cu atom in our test against measurement. So it makes Cu₂O unstable against CuO and Cu, though the real one is stable."], "values": {"band_gap_eV": 2.56, "gap_type": "indirect", "valence_top_at": "zone-boundary point k = (0.5, 0, 0.5)", "conduction_bottom_at": "Γ", "least_direct_gap_eV": 2.7, "least_direct_gap_at": "Γ", "band_gap_with_spin_orbit_eV": 2.53, "least_direct_gap_with_spin_orbit_eV": 2.6}, "structure": {"cell": {"a": 5.327, "c": 14.612}, "sites": [["Cu", "3a", 0, 0, 0], ["Sc", "3a", 0, 0, 0.2355], ["Sc", "3a", 0, 0, 0.7454], ["Sb", "3a", 0, 0, 0.4379], ["O", "9b", 0.0045, 0.3464, 0.1673], ["O", "9b", 0.0233, 0.7262, 0.3453]], "relaxed_in": "r²SCAN", "starting_structure": "a calculated one from the Alexandria database"}, "ground_state": {"method": "r²SCAN", "program": "dft", "energy_above_hull_meV_per_atom": 103, "band_gap_eV": 1.15, "band_gap_with_spin_orbit_eV": 1.12, "magnetic_order": "none"}, "run_times": {"this_property": ["HSE06 single point with band energies, 2 runs (10 atoms): 9 s (50 k-points, bands at 1 k-point) and 27 s (5×5×5 k-mesh, bands at 4 k-points) on 16 vCPUs (AMD EPYC).", "HSE06+SOC single point with band energies (10 atoms, 50 k-points, bands at 1 k-point): 66 s on 16 vCPUs (AMD EPYC).", "Together these used 27 vCPU-minutes."]}}